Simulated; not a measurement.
{"formula": "YGaS3", "space_group": "Ama2", "property": "phonon spectrum", "method": {"name": "harmonic phonons by finite displacements in r²SCAN+rVV10", "program": "Our DFT code for the forces and phonopy 4.13 for the interpolation, with our own scripts for the force constants and sums", "known_error": "In our tests of r²SCAN, 11 of 136 crystals with a measured structure had an imaginary mode, and in 7 crystals whose lowest mode was at 20i to 73i cm⁻¹, VASP's lay within 9 cm⁻¹ of it."}, "notes": ["The force constants are from frozen waves at 6 distinct wavevectors, on a superlattice that is at least 7 Å across.", "The LO–TO splitting is from Born charges and ε∞ found by perturbation theory in our DFT code with r²SCAN.", "The optical frequencies at Γ are without the shift of the longitudinal modes.", "The zone's boundary is listed only where a wave doubles the cell.", "The dispersion's lines are in the reciprocal axes of the conventional cell, and run from Γ up to the wave that doubles the primitive cell. A point with * is interpolated, which is least sure for the lowest branches, and can make a real mode imaginary. At ζ = 0 the longitudinal modes have their shift for that direction. On a superlattice under 10 Å across, a low mode with * can be off by half or more, as one was in our test of HfVGe.", "A negative frequency is an imaginary one.", "Wavevectors q are in the reciprocal axes of the conventional cell. After ≡ comes the shortest equivalent one.", "The remaining notes are on the crystal's structure and ground state.", "The gap in r²SCAN+rVV10 is typically 20 to 30% too narrow, by our tests."], "caution": "Some of these results are doubtful; see the notes after them.", "values": {"has_imaginary_modes": true, "most_imaginary_frequency_cm-1": -14, "most_imaginary_at": "q = (0, 0, 1) ≡ (0, 1, 0)", "highest_frequency_cm-1": 428, "optical_frequencies_at_gamma_cm-1": [40, 52, 81, 96, 96, 98, 103, 123, 146, 198, 203, 210, 218, 230, 236, 236, 252, 259, 274, 295, 303, 304, 314, 335, 344, 387, 387], "highest_longitudinal_frequency_at_gamma_cm-1": 428, "frequencies_at_zone_boundary_cm-1": {"q = (0, 0, 1) ≡ (0, 1, 0)": [-14, 28, 30, 31, 54, 72, 93, 98, 103, 104, 118, 152, 198, 203, 206, 221, 229, 236, 236, 253, 269, 271, 295, 304, 307, 313, 335, 379, 386, 388], "q = (0, 1/2, 1/2)": [47, 52, 56, 59, 67, 72, 81, 86, 95, 99, 153, 154, 201, 201, 209, 212, 233, 235, 237, 237, 274, 286, 295, 303, 312, 318, 332, 333, 411, 421], "q = (1/2, 1/2, 1/2)": [68, 69, 80, 81, 87, 87, 117, 118, 136, 136, 157, 157, 216, 216, 232, 232, 250, 251, 256, 257, 277, 278, 297, 297, 305, 305, 337, 337, 372, 372], "q = (1/2, 0, 1) ≡ (1/2, 1, 0)": [68, 68, 86, 86, 95, 95, 112, 112, 147, 147, 169, 169, 217, 217, 225, 225, 248, 248, 253, 253, 275, 275, 297, 297, 309, 309, 341, 341, 374, 374], "q = (1/2, 0, 0)": [70, 70, 86, 86, 95, 95, 112, 112, 147, 147, 169, 169, 215, 215, 227, 227, 248, 248, 253, 253, 274, 274, 299, 299, 309, 309, 340, 340, 374, 374]}, "dispersion_cm-1": {"(ζ, 0, 0)": {"ζ = 0": [0, 0, 0, 40, 52, 81, 96, 96, 98, 103, 123, 146, 203, 207, 210, 218, 230, 236, 252, 259, 269, 274, 303, 304, 314, 335, 344, 355, 387, 387], "ζ = 1/24*": [-5, 6, 23, 42, 54, 81, 96, 97, 98, 105, 123, 146, 203, 204, 213, 218, 230, 238, 252, 259, 269, 274, 302, 305, 314, 335, 344, 355, 386, 387], "ζ = 1/4*": [48, 53, 72, 79, 82, 86, 112, 114, 121, 129, 153, 159, 198, 199, 227, 233, 238, 242, 253, 259, 264, 271, 296, 307, 308, 326, 342, 349, 379, 380], "ζ = 1/2": [70, 70, 86, 86, 95, 95, 112, 112, 147, 147, 169, 169, 215, 215, 227, 227, 248, 248, 253, 253, 274, 274, 299, 299, 309, 309, 340, 340, 374, 374]}, "(0, ζ, 0)": {"ζ = 0": [0, 0, 0, 40, 52, 81, 96, 96, 98, 103, 123, 150, 198, 203, 210, 219, 230, 236, 236, 252, 265, 274, 295, 304, 306, 314, 335, 379, 387, 387], "ζ = 1/2*": [-10, 16, 21, 37, 53, 76, 94, 97, 100, 103, 120, 151, 198, 203, 208, 220, 229, 236, 236, 252, 267, 273, 295, 304, 307, 314, 335, 379, 387, 388], "ζ = 1": [-14, 28, 30, 31, 54, 72, 93, 98, 103, 104, 118, 152, 198, 203, 206, 221, 229, 236, 236, 253, 269, 271, 295, 304, 307, 313, 335, 379, 386, 388]}, "(0, 0, ζ)": {"ζ = 0": [0, 0, 0, 40, 52, 81, 96, 96, 98, 104, 124, 146, 198, 203, 214, 218, 236, 236, 251, 252, 259, 295, 302, 303, 304, 316, 338, 344, 387, 428], "ζ = 1/2*": [46, 52, 56, 59, 66, 73, 81, 86, 95, 99, 152, 154, 201, 201, 209, 212, 233, 236, 237, 237, 274, 286, 295, 303, 312, 318, 331, 334, 411, 421], "ζ = 1": [-14, 28, 30, 31, 54, 72, 93, 98, 103, 104, 118, 152, 198, 203, 206, 221, 229, 236, 236, 253, 269, 271, 295, 304, 307, 313, 335, 379, 386, 388]}}, "density_of_states": {"bin_width_cm-1": 25, "percent_of_modes": [0, 3, 9, 10, 8, 5, 5, 1, 9, 11, 8, 7, 9, 6, 2, 4, 1, 0], "percent_imaginary": "<0.1"}, "mean_frequency_cm-1": null, "zero_point_energy_meV_per_atom": null, "vibrational_entropy_J_per_K_mol_atoms": null, "isochoric_heat_capacity_J_per_K_mol_atoms": null}, "structure": {"cell": {"a": 3.861, "b": 20.722, "c": 6.328}, "sites": [["Y", "4b", 0.25, 0.1698, 0], ["Ga", "4b", 0.25, 0.3834, 0.0646], ["S", "4b", 0.25, 0.0713, 0.7063], ["S", "4b", 0.25, 0.2822, 0.2301], ["S", "4b", 0.25, 0.39, 0.7133]], "relaxed_in": "r²SCAN+rVV10", "starting_structure": "a calculated one from the Alexandria database"}, "ground_state": {"method": "r²SCAN+rVV10", "program": "our DFT code", "energy_above_hull_meV_per_atom": 63, "magnetic_order": "none"}, "notes_on_the_results": {"notes": ["There are imaginary modes at 1 of the 6 wavevectors that were calculated. The lowest calculated mode is 14i cm⁻¹ at the zone-boundary point q = (0, 0, 1) ≡ (0, 1, 0). It has 38% of its kinetic energy on S, 34% on Y and 28% on Ga, and moves the atoms mostly along c. So the crystal would probably distort at 0 K, unless zero-point motion prevents it. Heat can make such a structure stable, which harmonic phonons can't show.", "The sums over the modes don't count as values, since they need every mode to be real. With every imaginary mode taken as a real one of the same size, the sums over the zone give a mean frequency of 208 cm⁻¹, a zero-point energy of 38.7 meV per atom, and at 298 K an entropy of 30.2 and a heat capacity of 22.6 J/(K·mol of atoms). The lowest gap in the spectrum runs from 172 to 196 cm⁻¹."]}, "run_times": {"this_property": ["Our DFT code, r²SCAN+rVV10 single point (10 atoms, 96 k-points): 23 s on 4 vCPUs (Intel Xeon).", "Our DFT code, r²SCAN+rVV10 single point, 81 runs: from 5 s (10 atoms, 96 k-points) to 27 s (20 atoms, 48 k-points) on 16 vCPUs, summing to 18 min.", "Our DFT code, r²SCAN DFPT permittivity and Born charges with their ground state (10 atoms, 60 k-points, further k-points of its own for the field's response): 20 s on 16 vCPUs (AMD EPYC).", "phonopy, phonon spectrum and thermal properties from given force constants (10 atoms): 3 s on 4 vCPUs (AMD EPYC).", "phonopy, phonon density of states from given force constants (10 atoms): 2 s on 4 vCPUs (AMD EPYC).", "phonopy, phonon dispersion from given force constants (10 atoms): 3 s on 4 vCPUs (AMD EPYC).", "Together these used 4.9 vCPU-hours."]}}